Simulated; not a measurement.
{"formula": "Zr3AuAl3Si2", "space_group": "P-62m", "property": "relaxed structure and formation energy", "method": {"name": "r²SCAN", "program": "our DFT code", "known_error": "On alloys and other crystals with few anions or none in our tests, it missed measured formation enthalpies by 0.05 eV per atom and volumes by 1.5% on average. Its competing phases and elements may have used any of our builds. Put on one zero, their energies agreed within 0.13 meV per atom in nine of ten, but about one magnetic run in fifty ended in another state."}, "notes": ["A learned potential took the relaxation's first steps, and DFT finished it. No distortion of lower symmetry was looked for, except any that an order of spins or orbitals brings, so the crystal may be unstable against one.", "The values with spin–orbit coupling rest on a further run, with no atom moved. All the others leave it out. In our tests on six compounds, our DFT code and VASP differed by 0.01 eV per atom on average in the coupling's effect on the formation energy.", "The hull is built from a list of measured and predicted phases of these elements, in the same method. Most of those were relaxed by a learned potential and then loosely by DFT, which in a few left the potential's cell as it was.", "In our tests the cohesive energies of 22 transition metals missed by 0.4 eV per atom on average, and a compound carries its elements' errors in proportion.", "The states at the Fermi level are averaged over about 0.1 eV.", "The formation energy is relative to ω-Zr (lower in r²SCAN than its usual form), fcc Au, fcc Al and diamond Si.", "Our list of phases has no other structure of this formula, so none was compared."], "caution": "Some of these results are doubtful; see the notes after them.", "values": {"formation_energy_eV_per_atom": -0.67, "energy_above_hull_meV_per_atom": 96, "cohesive_energy_eV_per_atom": 5.18, "band_gap_eV": 0.0, "states_at_fermi_level_per_eV_per_atom": 0.58, "unenhanced_sommerfeld_coefficient_mJ_per_K2_per_mol_of_atoms": 1.37, "density_g_per_cm3": 6.46, "volume_Å3_per_atom": 17.35, "magnetic_order": "none", "list_of_orders": [{"order": "parallel spins", "energy_meV_per_magnetic_atom": -0.9}, {"order": "no moments", "energy_meV_per_magnetic_atom": 0}], "formation_energy_with_spin_orbit_eV_per_atom": -0.682, "band_gap_with_spin_orbit_eV": 0.0, "states_at_fermi_level_with_spin_orbit_per_eV_per_atom": 0.56, "dimensions_of_bonding": 3, "is_polar": false, "nearest_neighbours_Å": {"Al–Si": 2.58, "Au–Al": 2.62, "Zr–Au": 2.78}, "neighbours": {"Zr": "1 Au at 2.78 Å, 4 Si at 2.83 Å, 6 Al (2 at 2.99 and 4 at 3.10 Å) and 4 Zr at 3.62 Å", "Au": "6 Al at 2.62 Å and 3 Zr at 2.78 Å", "Al": "2 Si at 2.58 Å, 2 Au at 2.62 Å, 6 Zr (2 at 2.99 and 4 at 3.10 Å) and 2 Al at 3.10 Å", "Si": "3 Al at 2.58 Å and 6 Zr at 2.83 Å"}, "shortest_distances_of_other_pairs_Å": {"Au–Au": 3.82, "Si–Si": 3.82}, "lowest_mixture_of_other_formulas": [{"formula": "ZrSi", "space_group": "Cmcm", "share_of_atoms": 0.444, "formation_energy_eV_per_atom": -0.98, "structure_is_from": "the Materials Project"}, {"formula": "Zr2AuAl5", "space_group": "Cmmm", "share_of_atoms": 0.222, "formation_energy_eV_per_atom": -0.61, "structure_is_from": "our own calculations"}, {"formula": "AuAl2", "space_group": "Fm-3m", "share_of_atoms": 0.167, "formation_energy_eV_per_atom": -0.483, "structure_is_from": "the Materials Project"}, {"formula": "Zr2AuAl3", "space_group": "R-3m", "share_of_atoms": 0.167, "formation_energy_eV_per_atom": -0.683, "structure_is_by_analogy": true}], "energy_above_that_mixture_meV_per_atom": 96}, "structure": {"cell": {"a": 6.87, "c": 3.821}, "sites": [["Zr", "3f", 0.4048, 0, 0], ["Au", "1a", 0, 0, 0], ["Al", "3g", 0.7399, 0, 0.5], ["Si", "2d", "1/3", "2/3", 0.5]], "relaxed_in": "r²SCAN", "before_relaxation": {"source": "a calculated one from the Alexandria database", "space_group": "P-62m", "cell": {"a": 6.909, "c": 3.821}, "sites": [["Zr", "3f", 0.4078, 0, 0], ["Au", "1a", 0, 0, 0], ["Al", "3g", 0.7385, 0, 0.5], ["Si", "2d", "1/3", "2/3", 0.5]]}}, "notes_on_the_results": {"notes": ["This is the lowest state found from eight collinear starts. The list's distances and energies, per Zr, are from rougher runs with fewer k-points, on the structure relaxed from parallel spins. The differences below zero are too small for those runs to tell, and the lowest had no final run."]}, "run_times": {"relaxation_and_ground_state": ["The learned potential PET-MAD, first guess at the structure, which DFT may not use (9 atoms): 16 s on 4 vCPUs (AMD EPYC).", "Our DFT code, r²SCAN single point, 13 runs: from 7 s (9 atoms, 250 k-points, light settings) to 77 s (18 atoms, 5×5×5 k-mesh, spin-polarised, light settings) on 4 vCPUs, summing to 4.8 min.", "Our DFT code, r²SCAN single point, 3 runs (18 atoms, spin-polarised, light settings): from 46 s (162 k-points) to 1.7 min (180 k-points) on 16 vCPUs (Intel Xeon), summing to 3.4 min.", "Our DFT code, r²SCAN relaxation (9 atoms, 360 k-points, 8 steps): 36 s on 4 vCPUs (AMD EPYC).", "Our DFT code, r²SCAN relaxation (9 atoms, 360 k-points, spin-polarised, 5 steps): 10 s on 16 vCPUs (AMD EPYC).", "Our DFT code, r²SCAN single point with band energies (9 atoms, 360 k-points, bands at 144 k-points): 11 s on 16 vCPUs (Intel Xeon).", "Our DFT code, r²SCAN single point with density of states (9 atoms, 200 k-points, 1,600-point k-mesh for the density of states): 11 s on 4 vCPUs (AMD EPYC).", "Our DFT code, r²SCAN+SOC single point with density of states (9 atoms, 200 k-points, 1,600-point k-mesh for the density of states): 21 s on 16 vCPUs (Intel Xeon).", "Together these used 88 vCPU-minutes."]}}